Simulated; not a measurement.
{"material": "amorphous Dy₀.₉Si₀.₁O₁.₅₅ on SiGe", "family": "amorphous insulators on silicon, germanium and other cubic channels", "design": {"channel": "SiGe", "host": "Dy", "guest": "Si", "share": 0.1, "nitrogen": 0}, "what": "one periodic stack of amorphous Dy₀.₉Si₀.₁O₁.₅₅ and SiGe(001), with two interfaces", "formula": "Dy40Ge44O84Si48", "method": "A stack is periodic, with two abrupt interfaces on SiGe(001), and has no native oxide, interlayer, hydrogen or fixed charge. The insulator has just enough extra anions to take the electrons of the faces' cut bonds. The channel is an unstrained, ordered cell of eight atoms, and not a random alloy. The insulator was melted and quenched between the faces by the learned potential PET-MAD, with every mass set to 25 u, under restraints that keep the channel whole, its back bonds free of anions, the anions apart and the film unpolarised. Then r²SCAN relaxed it for up to about eight steps at one k-point, with the channel's inner planes held, and lined up the two sides by the potentials at their atoms. The insulator's edges are medians over 6 cells of the glass alone, which PET-MAD quenched and r²SCAN relaxed. They are from PBE0 with 1/ε∞ of exact exchange, in one snapshot of PET-MAD's zero-point and 300 K vibrations. The channel's edges are HSE06's at r²SCAN's lattice, with the valence edge raised as spin–orbit coupling raises r²SCAN's. The code is our DFT code, but for the channel's lattice and spin–orbit shift and the glass's ε∞, which are VASP's.", "check_against_measurements": {"summary": "This method failed its check, against internal photoemission from one group on 12 channels and photoemission from seven groups on silicon. Between channels, a change in the insulator's conduction edge over the channel's valence edge was 0.68 eV off (root mean square), where 0.5 was allowed and predicting no change gives 0.70. A change of insulator was 0.69 eV off for electrons, against 0.64, and 0.87 for holes, against 0.92. Without silica, both were about twice as far off as predicting no change. Against internal photoemission, the conduction edges of insulators other than silica lay 0.5 eV too low on silicon, on average, and 0.5 eV too high on germanium. Barriers for holes were 0.7 eV too high on average, and Al₂O₃'s and HfO₂'s on silicon 0.9 to 2.3 eV too high. Nine of the alloy channels weren't compared, SiGe among them. The channel's gap, which the barrier for electrons subtracts, is unchecked, as are the density, the permittivity and the bonds.", "properties": {}}, "known_limit": "Where our DFT code holds a lanthanide's 4f shell in the core, it uses pslibrary's PAW files with an added f projector. That projector was set by agreement with VASP, so a repeat in VASP isn't wholly independent.", "caveats": ["The potential feels no long-range field, and it sets where the ions near the interface end up, and so the interface's dipole. Melting eight pairs again in r²SCAN moved their mean barriers by up to 0.7 eV, and the standard errors leave that out.", "A stack has a gap if r²SCAN gives it over 0.3 eV at its one k-point. The others are averaged in, and the mean is unsound if they are the majority.", "The learned potential treated Dy as Y. DFT has Dy with its 4f shell in the core, so the edges leave out any 4f levels.", "By our own rule, a cell is partly crystallised if its cations' strongest Bragg peak is over half a perfect crystal's. Glassy ones have 0.15 to 0.4 of it, and some lie between.", "The hybrid's gaps of these glasses can miss those of real films by about 2 eV either way. Silica's is 9.9 eV against a measured 8.9 (Afanas'ev and Stesmans, 2000)."], "this_stack": {"electron_barrier_ev": 1.902, "hole_barrier_ev": 2.843, "r2scan_gap_at_one_k_point_ev": 1.055}, "mean_of_all_stacks": {"electron_barrier_ev": 1.924, "hole_barrier_ev": 2.821, "percent_with_a_gap": 100.0}, "partly_crystallised": false, "strongest_bragg_peak_of_the_cations": 0.341, "mean_atom_of_the_channel_faces": {"bonds_to_insulator_anions": 2.0, "bonds_to_insulator_cations": 0.0, "bonds_along_the_face": 0.0, "share_with_under_four_bonds": 0.0}, "largest_force_left_ev_angstrom": 0.049, "quench_ps": 13.8, "structure_from_learned_potential": {"lattice_angstrom": [[11.106, 0.0, 0.0], [0.0, 11.106, 0.0], [0.0, 0.0, 31.491]], "sites_fractional": [["Si", 0.0341, 0.01, 0.4469], ["Ge", 0.2285, 0.232, 0.4425], ["Si", 0.9839, 0.4851, 0.4368], ["Ge", 0.2742, 0.7725, 0.4308], ["Si", 0.4847, 0.9764, 0.4444], ["Ge", 0.7781, 0.2632, 0.4504], ["Si", 0.5178, 0.5271, 0.4457], ["Ge", 0.7177, 0.7451, 0.4418], ["Si", 0.1174, 0.369, 0.3952], ["Ge", 0.3845, 0.1258, 0.4011], ["Si", 0.1215, 0.8826, 0.3946], ["Ge", 0.3895, 0.6195, 0.3938], ["Si", 0.6237, 0.3764, 0.4045], ["Ge", 0.8874, 0.1206, 0.4028], ["Si", 0.6145, 0.88, 0.3954], ["Ge", 0.872, 0.6313, 0.3984], ["Si", 0.9986, 0.2448, 0.3526], ["Ge", 0.2523, 0.0076, 0.3531], ["Si", 0.0013, 0.7503, 0.3534], ["Ge", 0.2465, 0.4985, 0.3532], ["Si", 0.5064, 0.2528, 0.3563], ["Ge", 0.7511, 0.0037, 0.3554], ["Si", 0.504, 0.7516, 0.3506], ["Ge", 0.7446, 0.4988, 0.3551], ["Si", 0.1223, 0.125, 0.3086], ["Ge", 0.3778, 0.375, 0.3086], ["Si", 0.1223, 0.625, 0.3086], ["Ge", 0.3778, 0.875, 0.3086], ["Si", 0.6223, 0.125, 0.3086], ["Ge", 0.8778, 0.375, 0.3086], ["Si", 0.6223, 0.625, 0.3086], ["Ge", 0.8778, 0.875, 0.3086], ["Si", 0.0027, 0.0, 0.2645], ["Ge", 0.2472, 0.25, 0.2645], ["Si", 0.0027, 0.5, 0.2645], ["Ge", 0.2472, 0.75, 0.2645], ["Si", 0.5027, 0.0, 0.2645], ["Ge", 0.7472, 0.25, 0.2645], ["Si", 0.5027, 0.5, 0.2645], ["Ge", 0.7472, 0.75, 0.2645], ["Si", 0.1223, 0.375, 0.2204], ["Ge", 0.3778, 0.125, 0.2204], ["Si", 0.1223, 0.875, 0.2204], ["Ge", 0.3778, 0.625, 0.2204], ["Si", 0.6223, 0.375, 0.2204], ["Ge", 0.8778, 0.125, 0.2204], ["Si", 0.6223, 0.875, 0.2204], ["Ge", 0.8778, 0.625, 0.2204], ["Si", 0.0027, 0.25, 0.1763], ["Ge", 0.2472, 0.0, 0.1763], ["Si", 0.0027, 0.75, 0.1763], ["Ge", 0.2472, 0.5, 0.1763], ["Si", 0.5027, 0.25, 0.1763], ["Ge", 0.7472, 0.0, 0.1763], ["Si", 0.5027, 0.75, 0.1763], ["Ge", 0.7472, 0.5, 0.1763], ["Si", 0.1223, 0.125, 0.1323], ["Ge", 0.3778, 0.375, 0.1323], ["Si", 0.1223, 0.625, 0.1323], ["Ge", 0.3778, 0.875, 0.1323], ["Si", 0.6223, 0.125, 0.1323], ["Ge", 0.8778, 0.375, 0.1323], ["Si", 0.6223, 0.625, 0.1323], ["Ge", 0.8778, 0.875, 0.1323], ["Si", 0.0042, 0.9995, 0.0909], ["Ge", 0.2468, 0.251, 0.0868], ["Si", 0.003, 0.5012, 0.0867], ["Ge", 0.2471, 0.7489, 0.0857], ["Si", 0.4992, 0.006, 0.087], ["Ge", 0.7456, 0.2516, 0.087], ["Si", 0.4983, 0.5044, 0.087], ["Ge", 0.7461, 0.752, 0.0895], ["Si", 0.1204, 0.3742, 0.0417], ["Ge", 0.3738, 0.1265, 0.0401], ["Si", 0.1137, 0.8768, 0.0446], ["Ge", 0.3815, 0.632, 0.0391], ["Si", 0.616, 0.3783, 0.0429], ["Ge", 0.8918, 0.1302, 0.0483], ["Si", 0.6264, 0.883, 0.0463], ["Ge", 0.8797, 0.6337, 0.0452], ["Si", 0.0167, 0.2322, 0.9989], ["Ge", 0.2171, 0.0144, 0.9983], ["Si", 0.9767, 0.7767, 0.9993], ["Ge", 0.2584, 0.4856, 0.9949], ["Si", 0.4781, 0.2744, 0.9973], ["Ge", 0.7773, 0.9936, 0.0054], ["Si", 0.5304, 0.7517, 0.9997], ["Ge", 0.7288, 0.5299, 0.0023], ["O", 0.8149, 0.2048, 0.883], ["O", 0.8526, 0.5861, 0.5402], ["O", 0.2666, 0.191, 0.5914], ["O", 0.0464, 0.5461, 0.4783], ["Dy", 0.504, 0.9593, 0.5555], ["O", 0.2748, 0.2835, 0.7621], ["O", 0.8734, 0.8298, 0.5683], ["O", 0.8311, 0.3765, 0.5939], ["Dy", 0.4843, 0.7281, 0.7444], ["O", 0.4886, 0.2515, 0.6235], ["O", 0.9317, 0.291, 0.9644], ["O", 0.2058, 0.6869, 0.8684], ["O", 0.6296, 0.6513, 0.9851], ["O", 0.1121, 0.4218, 0.5517], ["Dy", 0.7477, 0.2842, 0.9378], ["Dy", 0.4377, 0.4173, 0.9066], ["Dy", 0.905, 0.4603, 0.6514], ["Dy", 0.9443, 0.7354, 0.51], ["Dy", 0.8655, 0.6546, 0.9157], ["Dy", 0.2245, 0.2009, 0.8246], ["Dy", 0.7308, 0.6684, 0.5873], ["O", 0.7303, 0.3097, 0.8019], ["Dy", 0.4424, 0.0137, 0.9202], ["O", 0.5866, 0.5353, 0.6065], ["Dy", 0.9082, 0.2094, 0.8189], ["O", 0.7692, 0.8169, 0.4883], ["O", 0.7827, 0.1878, 0.6539], ["O", 0.4401, 0.6078, 0.9043], ["Si", 0.2427, 0.7666, 0.531], ["O", 0.8861, 0.8665, 0.7658], ["Si", 0.2115, 0.7007, 0.8167], ["O", 0.1077, 0.7628, 0.5506], ["O", 0.7292, 0.4408, 0.6856], ["Dy", 0.2337, 0.9315, 0.6688], ["O", 0.5966, 0.0602, 0.6848], ["Dy", 0.8258, 0.0106, 0.5345], ["O", 0.3159, 0.3828, 0.8538], ["O", 0.7736, 0.4884, 0.9502], ["O", 0.6068, 0.0221, 0.8852], ["Dy", 0.7974, 0.0018, 0.8937], ["O", 0.7784, 0.0517, 0.8245], ["O", 0.2744, 0.041, 0.7752], ["Dy", 0.9769, 0.099, 0.6388], ["O", 0.2635, 0.7549, 0.6377], ["O", 0.093, 0.4699, 0.7165], ["Dy", 0.545, 0.8766, 0.6622], ["O", 0.7167, 0.6555, 0.8657], ["O", 0.0679, 0.7954, 0.6899], ["O", 0.096, 0.7775, 0.8001], ["O", 0.5635, 0.8365, 0.8005], ["O", 0.4132, 0.0155, 0.6173], ["O", 0.1939, 0.5578, 0.8025], ["O", 0.9429, 0.3018, 0.7526], ["Dy", 0.2365, 0.4963, 0.5029], ["Dy", 0.4232, 0.1524, 0.7329], ["O", 0.0639, 0.3421, 0.8333], ["Dy", 0.7033, 0.4922, 0.8276], ["O", 0.5328, 0.5645, 0.8043], ["O", 0.3995, 0.8903, 0.7088], ["O", 0.5634, 0.8024, 0.5916], ["Dy", 0.7308, 0.3036, 0.7333], ["Dy", 0.0121, 0.4754, 0.779], ["O", 0.1164, 0.135, 0.9816], ["O", 0.6659, 0.0701, 0.5717], ["O", 0.534, 0.2287, 0.9525], ["O", 0.3698, 0.5671, 0.7285], ["Dy", 0.2101, 0.6078, 0.6854], ["Si", 0.3753, 0.158, 0.6259], ["O", 0.3317, 0.4918, 0.6413], ["O", 0.4728, 0.827, 0.9617], ["Dy", 0.531, 0.713, 0.8553], ["O", 0.6184, 0.6262, 0.4609], ["Dy", 0.4047, 0.9555, 0.8169], ["O", 0.1123, 0.9661, 0.6142], ["Dy", 0.0798, 0.9575, 0.7641], ["Dy", 0.1135, 0.262, 0.7163], ["O", 0.9697, 0.1111, 0.5673], ["Dy", 0.1844, 0.3854, 0.6117], ["Dy", 0.3034, 0.7409, 0.9256], ["O", 0.4258, 0.4873, 0.4812], ["O", 0.8874, 0.3897, 0.4588], ["Dy", 0.3771, 0.4497, 0.7811], ["O", 0.1362, 0.1054, 0.4649], ["O", 0.2622, 0.9466, 0.9505], ["O", 0.2148, 0.7238, 0.4813], ["O", 0.0583, 0.0887, 0.8124], ["O", 0.8247, 0.9619, 0.6652], ["O", 0.2478, 0.3047, 0.4902], ["O", 0.3753, 0.1136, 0.8627], ["Dy", 0.6761, 0.2512, 0.5985], ["O", 0.8813, 0.8296, 0.8824], ["O", 0.3107, 0.1564, 0.6732], ["Dy", 0.9016, 0.7407, 0.8216], ["O", 0.5127, 0.678, 0.6733], ["O", 0.6096, 0.3644, 0.8789], ["O", 0.8457, 0.578, 0.7831], ["O", 0.0812, 0.0638, 0.7024], ["O", 0.5421, 0.0124, 0.4891], ["O", 0.0787, 0.5562, 0.632], ["Dy", 0.6965, 0.9594, 0.7718], ["Dy", 0.6165, 0.1818, 0.843], ["O", 0.6656, 0.8225, 0.7174], ["O", 0.3812, 0.8751, 0.4525], ["O", 0.3363, 0.7567, 0.7991], ["O", 0.381, 0.3777, 0.98], ["O", 0.9882, 0.9469, 0.4906], ["O", 0.779, 0.1076, 0.7313], ["O", 0.5214, 0.3321, 0.732], ["O", 0.7901, 0.2231, 0.505], ["O", 0.7479, 0.0765, 0.9591], ["O", 0.3162, 0.6488, 0.5473], ["Dy", 0.0385, 0.7544, 0.6164], ["O", 0.8541, 0.6666, 0.6433], ["Dy", 0.1443, 0.4901, 0.8739], ["Dy", 0.8561, 0.7867, 0.702], ["Dy", 0.5269, 0.4758, 0.6732], ["O", 0.8703, 0.8707, 0.983], ["O", 0.2271, 0.5198, 0.9408], ["Si", 0.7414, 0.073, 0.6831], ["Dy", 0.9217, 0.4045, 0.5336], ["Dy", 0.153, 0.052, 0.5533], ["O", 0.9653, 0.5755, 0.8644], ["Dy", 0.4208, 0.6512, 0.6067], ["O", 0.0452, 0.2892, 0.6506], ["O", 0.5375, 0.0894, 0.7859], ["O", 0.4017, 0.8569, 0.88], ["O", 0.2997, 0.8993, 0.5395], ["O", 0.0264, 0.7041, 0.9592]]}, "structure_after_r2scan": {"lattice_angstrom": [[11.106, 0.0, 0.0], [0.0, 11.106, 0.0], [0.0, 0.0, 31.491]], "sites_fractional": [["Si", 0.0345, 0.0076, 0.4472], ["Ge", 0.2295, 0.2297, 0.4404], ["Si", 0.9848, 0.4806, 0.4361], ["Ge", 0.2725, 0.7699, 0.4298], ["Si", 0.4842, 0.9713, 0.4429], ["Ge", 0.7687, 0.2698, 0.4529], ["Si", 0.5177, 0.53, 0.4447], ["Ge", 0.7231, 0.7423, 0.4398], ["Si", 0.1183, 0.3666, 0.3943], ["Ge", 0.385, 0.1241, 0.4007], ["Si", 0.1204, 0.8801, 0.3947], ["Ge", 0.3878, 0.62, 0.3931], ["Si", 0.6215, 0.3771, 0.4048], ["Ge", 0.8806, 0.1199, 0.4063], ["Si", 0.6162, 0.8761, 0.3948], ["Ge", 0.8752, 0.6284, 0.3977], ["Si", 0.9948, 0.2424, 0.3534], ["Ge", 0.252, 0.0058, 0.3529], ["Si", 0.0011, 0.75, 0.3527], ["Ge", 0.2463, 0.4974, 0.3526], ["Si", 0.5057, 0.2523, 0.3558], ["Ge", 0.7507, 0.0031, 0.3553], ["Si", 0.5031, 0.7508, 0.35], ["Ge", 0.7442, 0.497, 0.3549], ["Si", 0.1223, 0.125, 0.3086], ["Ge", 0.3778, 0.375, 0.3086], ["Si", 0.1223, 0.625, 0.3086], ["Ge", 0.3778, 0.875, 0.3086], ["Si", 0.6223, 0.125, 0.3086], ["Ge", 0.8778, 0.375, 0.3086], ["Si", 0.6223, 0.625, 0.3086], ["Ge", 0.8778, 0.875, 0.3086], ["Si", 0.0027, 0.0, 0.2645], ["Ge", 0.2472, 0.25, 0.2645], ["Si", 0.0027, 0.5, 0.2645], ["Ge", 0.2472, 0.75, 0.2645], ["Si", 0.5027, 0.0, 0.2645], ["Ge", 0.7472, 0.25, 0.2645], ["Si", 0.5027, 0.5, 0.2645], ["Ge", 0.7472, 0.75, 0.2645], ["Si", 0.1223, 0.375, 0.2204], ["Ge", 0.3778, 0.125, 0.2204], ["Si", 0.1223, 0.875, 0.2204], ["Ge", 0.3778, 0.625, 0.2204], ["Si", 0.6223, 0.375, 0.2204], ["Ge", 0.8778, 0.125, 0.2204], ["Si", 0.6223, 0.875, 0.2204], ["Ge", 0.8778, 0.625, 0.2204], ["Si", 0.0027, 0.25, 0.1763], ["Ge", 0.2472, 0.0, 0.1763], ["Si", 0.0027, 0.75, 0.1763], ["Ge", 0.2472, 0.5, 0.1763], ["Si", 0.5027, 0.25, 0.1763], ["Ge", 0.7472, 0.0, 0.1763], ["Si", 0.5027, 0.75, 0.1763], ["Ge", 0.7472, 0.5, 0.1763], ["Si", 0.1223, 0.125, 0.1323], ["Ge", 0.3778, 0.375, 0.1323], ["Si", 0.1223, 0.625, 0.1323], ["Ge", 0.3778, 0.875, 0.1323], ["Si", 0.6223, 0.125, 0.1323], ["Ge", 0.8778, 0.375, 0.1323], ["Si", 0.6223, 0.625, 0.1323], ["Ge", 0.8778, 0.875, 0.1323], ["Si", 0.0042, 0.9988, 0.0908], ["Ge", 0.2477, 0.2496, 0.0864], ["Si", 0.0035, 0.5, 0.0864], ["Ge", 0.2478, 0.7484, 0.0857], ["Si", 0.5005, 0.0037, 0.0869], ["Ge", 0.7467, 0.2506, 0.0872], ["Si", 0.4982, 0.5033, 0.0866], ["Ge", 0.7476, 0.75, 0.0891], ["Si", 0.1198, 0.3712, 0.0408], ["Ge", 0.3749, 0.123, 0.0394], ["Si", 0.1142, 0.875, 0.0443], ["Ge", 0.3811, 0.6307, 0.038], ["Si", 0.6168, 0.3756, 0.0425], ["Ge", 0.8902, 0.1275, 0.0477], ["Si", 0.6263, 0.8795, 0.0455], ["Ge", 0.8801, 0.6304, 0.0438], ["Si", 0.0176, 0.2272, 0.9982], ["Ge", 0.2183, 0.01, 0.9974], ["Si", 0.9775, 0.7749, 0.9986], ["Ge", 0.2601, 0.4809, 0.9947], ["Si", 0.4788, 0.2713, 0.9973], ["Ge", 0.7771, 0.989, 0.0048], ["Si", 0.5321, 0.7467, 0.9988], ["Ge", 0.7291, 0.525, 0.0011], ["O", 0.8125, 0.1934, 0.8821], ["O", 0.8493, 0.5771, 0.5376], ["O", 0.2606, 0.1669, 0.5893], ["O", 0.0466, 0.5411, 0.4779], ["Dy", 0.5028, 0.9435, 0.5542], ["O", 0.2751, 0.2702, 0.7611], ["O", 0.8745, 0.8096, 0.5681], ["O", 0.8326, 0.3733, 0.594], ["Dy", 0.4842, 0.7174, 0.7427], ["O", 0.4896, 0.2257, 0.6139], ["O", 0.9329, 0.2823, 0.9626], ["O", 0.2117, 0.6742, 0.8664], ["O", 0.634, 0.6494, 0.9837], ["O", 0.1139, 0.4071, 0.55], ["Dy", 0.7473, 0.2753, 0.9374], ["Dy", 0.4406, 0.4048, 0.9059], ["Dy", 0.9077, 0.4452, 0.6526], ["Dy", 0.9482, 0.7201, 0.5079], ["Dy", 0.8702, 0.6456, 0.9156], ["Dy", 0.2268, 0.1884, 0.8236], ["Dy", 0.7315, 0.6468, 0.5879], ["O", 0.7317, 0.2952, 0.8019], ["Dy", 0.4425, 0.0004, 0.919], ["O", 0.5856, 0.517, 0.6064], ["Dy", 0.91, 0.1988, 0.8192], ["O", 0.7803, 0.8144, 0.4858], ["O", 0.7741, 0.175, 0.6478], ["O", 0.4428, 0.5957, 0.9031], ["Si", 0.2425, 0.7547, 0.5302], ["O", 0.8858, 0.8536, 0.7643], ["Si", 0.2129, 0.6876, 0.8148], ["O", 0.1071, 0.7559, 0.5495], ["O", 0.7316, 0.4329, 0.6877], ["Dy", 0.2302, 0.914, 0.6681], ["O", 0.5892, 0.0484, 0.6834], ["Dy", 0.8253, 0.9759, 0.5363], ["O", 0.3188, 0.3695, 0.8529], ["O", 0.7727, 0.4805, 0.9491], ["O", 0.6088, 0.0048, 0.884], ["Dy", 0.7985, 0.9903, 0.8934], ["O", 0.7809, 0.0395, 0.8235], ["O", 0.2752, 0.0292, 0.7745], ["Dy", 0.9723, 0.0842, 0.6379], ["O", 0.2626, 0.7373, 0.6369], ["O", 0.0899, 0.4537, 0.7142], ["Dy", 0.5425, 0.8631, 0.6604], ["O", 0.7215, 0.6442, 0.8642], ["O", 0.0677, 0.7795, 0.6879], ["O", 0.0948, 0.7621, 0.7989], ["O", 0.5657, 0.8248, 0.799], ["O", 0.4095, 0.9932, 0.6165], ["O", 0.1974, 0.5441, 0.8007], ["O", 0.945, 0.286, 0.7526], ["Dy", 0.237, 0.4879, 0.5017], ["Dy", 0.422, 0.1397, 0.7313], ["O", 0.0666, 0.331, 0.8326], ["Dy", 0.7037, 0.478, 0.828], ["O", 0.5348, 0.552, 0.8045], ["O", 0.3982, 0.874, 0.7077], ["O", 0.5645, 0.7843, 0.5897], ["Dy", 0.7284, 0.2916, 0.7338], ["Dy", 0.0152, 0.4599, 0.7781], ["O", 0.1185, 0.1314, 0.9804], ["O", 0.6669, 0.0487, 0.5687], ["O", 0.5358, 0.2273, 0.9523], ["O", 0.3741, 0.552, 0.727], ["Dy", 0.2129, 0.5889, 0.684], ["Si", 0.3745, 0.1382, 0.6224], ["O", 0.3323, 0.4757, 0.6402], ["O", 0.4747, 0.8169, 0.9592], ["Dy", 0.5356, 0.7017, 0.8546], ["O", 0.6213, 0.6273, 0.4593], ["Dy", 0.4074, 0.9432, 0.8155], ["O", 0.1065, 0.9468, 0.6143], ["Dy", 0.0802, 0.9444, 0.7641], ["Dy", 0.1124, 0.2453, 0.7157], ["O", 0.9619, 0.0902, 0.5675], ["Dy", 0.1846, 0.3665, 0.6102], ["Dy", 0.305, 0.7286, 0.9247], ["O", 0.4292, 0.4933, 0.4817], ["O", 0.8895, 0.385, 0.4579], ["Dy", 0.381, 0.4356, 0.7802], ["O", 0.1354, 0.1063, 0.4629], ["O", 0.2634, 0.9392, 0.95], ["O", 0.2161, 0.7151, 0.4802], ["O", 0.0603, 0.0784, 0.8113], ["O", 0.817, 0.9509, 0.6627], ["O", 0.2621, 0.3017, 0.487], ["O", 0.3801, 0.1013, 0.8612], ["Dy", 0.6777, 0.238, 0.5881], ["O", 0.8807, 0.8177, 0.8811], ["O", 0.3152, 0.1461, 0.6705], ["Dy", 0.8998, 0.7258, 0.8207], ["O", 0.5131, 0.6651, 0.6716], ["O", 0.6107, 0.3519, 0.8778], ["O", 0.8484, 0.5584, 0.7846], ["O", 0.0813, 0.0467, 0.7018], ["O", 0.5419, 0.0021, 0.4881], ["O", 0.0814, 0.5377, 0.6305], ["Dy", 0.6979, 0.9493, 0.7699], ["Dy", 0.6186, 0.1673, 0.8426], ["O", 0.6641, 0.8109, 0.7157], ["O", 0.376, 0.8754, 0.451], ["O", 0.3354, 0.7467, 0.7964], ["O", 0.3805, 0.3723, 0.9791], ["O", 0.9988, 0.941, 0.4919], ["O", 0.7754, 0.0986, 0.7271], ["O", 0.5211, 0.3192, 0.7318], ["O", 0.7668, 0.253, 0.5096], ["O", 0.7469, 0.0703, 0.958], ["O", 0.3125, 0.6361, 0.5471], ["Dy", 0.0406, 0.7347, 0.616], ["O", 0.8573, 0.6508, 0.6428], ["Dy", 0.1489, 0.4798, 0.8731], ["Dy", 0.8551, 0.7794, 0.6995], ["Dy", 0.5306, 0.4657, 0.6732], ["O", 0.8718, 0.869, 0.9819], ["O", 0.2278, 0.5158, 0.9404], ["Si", 0.7331, 0.0651, 0.6791], ["Dy", 0.9198, 0.3981, 0.5334], ["Dy", 0.1456, 0.0269, 0.5532], ["O", 0.9714, 0.5679, 0.865], ["Dy", 0.4208, 0.6343, 0.6055], ["O", 0.0446, 0.272, 0.6498], ["O", 0.5395, 0.0775, 0.7846], ["O", 0.4015, 0.8454, 0.8784], ["O", 0.3013, 0.8858, 0.5385], ["O", 0.0286, 0.7042, 0.9581]]}, "definitions": "The barrier for holes is the channel's valence edge less the insulator's, and that for electrons is the insulator's conduction edge less the channel's. By our own rule, the glass's valence edge passes over one filled level for every 20 anions, which in oxides usually puts it 0.2 to 0.7 eV under the highest, and with nitrogen can put it further. Its conduction edge passes over up to as many empty levels that are spread over fewer than ten atoms.", "run_times": ["r²SCAN and HSE06 on the channel's crystal in our DFT code (8 atoms): 40 s on 16 vCPUs (AMD EPYC).", "melt, quench and vibrations of the glass with PET-MAD, 6 runs (102 atoms): 1,871 to 2,344 s each on 4 vCPUs (AMD EPYC, Intel Xeon).", "r²SCAN relaxation of the glass in our DFT code, 6 runs (102 atoms): 235 to 372 s each on 16 vCPUs (AMD EPYC, Intel Xeon).", "levels of the glass in our DFT code, once with HSE06 and twice with dielectric-dependent PBE0, 6 runs (102 atoms): 291 to 630 s each on 16 vCPUs (AMD EPYC, Intel Xeon).", "melt and quench of the insulator on the channel with PET-MAD, 10 runs (216 atoms): 834 to 1,366 s each on 16 vCPUs (AMD EPYC).", "r²SCAN relaxation of the stack in our DFT code, 10 runs (216 atoms): 158 to 418 s each on 16 vCPUs (AMD EPYC, Intel Xeon)."]}